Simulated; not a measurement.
{"material": "P-3m1 ZrTe₂(0001) on Fm-3m Au(111)", "family": "joints between two conductors", "design": {"substrate": "Au", "film": "ZrTe2", "fit": 1}, "method": "One abrupt interface between two stoichiometric slabs in vacuum, at 0 K, with the film strained to the substrate. Indices are on the axes of each space group's standard setting. Each crystal was relaxed beforehand in r²SCAN+rVV10 in VASP. The learned potential PET-MAD ranked its faces and endings, and with D3 chose the arrangement, and but for magnetic metals and some other magnets set the film's thinning and inner displacements and each slab's far face, which DFT holds as they are. r²SCAN+rVV10 in our DFT code (PAW, 480 eV, dipole correction) relaxed up to 6 Å on each side of the interface, and the same atoms of each slab alone, for up to three pairs of endings. The values are those of the pair with the highest work of separation less the cost of its two cuts, which is the potential's less what the bare slabs gain in DFT.", "check_against_measurements": {"summary": "The works were compared with published values for 30 pairs. The 6 pairs of solid elements, whose values rest on estimated surface energies, were 0.27 J/m² off (root mean square), but the 24 of a metal on a carbide, nitride or boride, mostly measured as liquid drops and then raised by 28% (the median by which the solid metals' calculated surface energies exceed their liquids' measured surface tensions), were 1.3 J/m² too high on average, and their differences hardly beat predicting none (1.15 against 1.26 J/m²). The work functions of 41 faces, nearly all of elements, were 0.31 eV off, and 0.11 eV too low on average. Works between other compounds, and the distance, are unchecked. About a fifth of the library was added after this comparison: most of its magnets, ordered alloys and semimetals, every crystal of over 24 atoms, and those with Pr, Nd or a noble gas.", "properties": {"work of separation": {"bar": "missed, with an error in a change of 1.18 J/m², against a bar of 0.45 and 1.44 for predicting no change", "least_change_taken_as_resolved": "1.45 J/m²"}, "contact potential": {"bar": "missed, with an error in a change of 0.41 eV, against a bar of 0.30 and 0.82 for predicting no change", "least_change_taken_as_resolved": "0.45 eV"}}}, "warnings": ["Nothing tests how far the two crystals would react in time, or whether this interface could be grown. Other faces, endings or oxygen contents can give very different values."], "caution": "Some of these results are doubtful; see the notes after them.", "substrate": {"formula": "Au", "space_group": "Fm-3m", "lattice_lengths_A": [4.112, 4.112, 4.112], "face": "(111)", "cells_in_the_ending": 1, "outer_planes_before_relaxing": "Au, Au at 2.4 Å", "bare_work_function_eV": 5.26}, "film": {"formula": "ZrTe2", "space_group": "P-3m1", "lattice_lengths_A": [3.989, 3.989, 6.779], "face": "(0001)", "cells_in_the_ending": 1, "outer_planes_before_relaxing": "Te, Zr at 1.8 Å", "on_the_relaxed_bare_face": "each element's outermost atom lies at a depth of 0.0 Å for Te and 1.8 Å for Zr", "note": "The lattice lengths are the unstrained crystal's, and the bare levels the strained film's.", "bare_work_function_eV": 5.0}, "fit": "7 cells of ZrTe₂(0001) on 13 of Au(111), with [1-540] along [3-41], in 95.2 Å² and 107 atoms; the film is strained by −0.7% and −0.7% in the plane and +0.7% along its normal", "values": {"work_of_separation_J_per_m2": 0.82, "shortest_distance_across_A": 2.76, "contact_potential_eV": -0.26}, "standard_errors": {}, "definitions": {"work_of_separation_J_per_m2": "The energy to part the interface into two relaxed slabs, with the film still strained.", "shortest_distance_across_A": "The shortest distance between an atom of the substrate and one of the film.", "contact_potential_eV": "The film's work function less the substrate's, on the bare faces that join."}, "search": ["the learned potential PET-MAD, with D3's dispersion, relaxed 32 placings, and has a work of separation of 0.77 J/m² for this one", "ZrTe₂ ends, before relaxing and in one cell of its face, in Te, Zr at 1.8 Å"], "other_endings": [], "bonding": "shortest distance across 2.76 Å (Te–Au, the film's atom first); contacts within 1.17 times their covalent radii and 0.7 Å of both atoms' shortest: Te–Au 7.4 per nm² at 2.76–2.95 Å", "structure": {"cell_A": [[-2.907, 10.071, 0.0], [-7.268, -7.554, 0.0], [0.0, 0.0, 35.84]], "symbols": "Au Au Au Au Au Au Au Au Au Au Au Au Au Au Au Au Au Au Au Au Au Au Au Au Au Au Au Au Au Au Au Au Au Au Au Au Au Au Au Au Au Au Au Au Au Au Au Au Au Au Au Au Au Au Au Au Au Au Au Au Au Au Au Au Au Te Zr Te Te Zr Te Te Zr Te Te Zr Te Te Zr Te Te Zr Te Te Zr Te Te Zr Te Te Zr Te Te Zr Te Te Zr Te Te Zr Te Te Zr Te Te Zr Te", "substrate_atoms": 65, "positions_from_the_learned_potential_A": [[-5.81, -3.36, 6.59], [-5.81, -5.04, 9.02], [-4.36, -4.2, 11.39], [-5.82, -3.36, 13.82], [-5.81, -5.02, 16.24], [-7.27, -0.84, 6.59], [-7.27, -2.52, 9.02], [-5.81, -1.68, 11.39], [-7.27, -0.84, 13.73], [-7.28, -2.5, 16.18], [-8.72, 1.68, 6.59], [-8.72, -0.0, 9.02], [-7.27, 0.84, 11.39], [-8.71, 1.71, 13.78], [-8.71, -0.0, 16.1], [-4.36, -0.84, 6.59], [-4.36, -2.52, 9.02], [-2.91, -1.68, 11.39], [-4.36, -0.84, 13.72], [-4.36, -2.48, 16.17], [-5.81, 1.68, 6.59], [-5.81, -0.0, 9.02], [-4.36, 0.84, 11.39], [-5.82, 1.7, 13.73], [-5.81, 0.02, 16.08], [-7.27, 4.19, 6.59], [-7.27, 2.51, 9.02], [-5.81, 3.36, 11.39], [-7.27, 4.21, 13.84], [-7.23, 2.52, 16.19], [-2.91, 1.68, 6.59], [-2.91, -0.0, 9.02], [-1.45, 0.84, 11.39], [-2.89, 1.68, 13.73], [-2.91, 0.0, 16.09], [-4.36, 4.19, 6.59], [-4.36, 2.51, 9.02], [-2.91, 3.36, 11.39], [-4.37, 4.21, 13.73], [-4.34, 2.52, 16.09], [-5.81, 6.71, 6.59], [-5.81, 5.03, 9.02], [-4.36, 5.88, 11.39], [-5.84, 6.72, 13.76], [-5.79, 5.07, 16.18], [-7.27, -5.88, 6.59], [-2.91, 10.07, 9.02], [-8.72, 3.36, 11.39], [-7.25, -5.88, 13.84], [-10.16, 2.5, 16.2], [-1.45, 4.19, 6.59], [-1.45, 2.51, 9.02], [-7.27, -4.2, 11.39], [-1.43, 4.18, 13.76], [-1.47, 2.51, 16.19], [-2.91, 6.71, 6.59], [-2.91, 5.03, 9.02], [-8.72, -1.68, 11.39], [-2.9, 6.72, 13.71], [-2.91, 5.04, 16.08], [-1.45, -0.84, 6.59], [-4.36, 7.55, 9.02], [-2.91, 8.39, 11.39], [-1.44, -0.83, 13.74], [-4.35, 7.57, 16.08], [-6.02, -2.62, 29.25], [-6.23, -0.36, 27.47], [-4.16, -1.3, 25.7], [-6.03, -2.61, 22.48], [-6.24, -0.36, 20.66], [-4.16, -1.35, 18.87], [-0.41, 1.33, 29.25], [-7.89, -3.95, 27.47], [-5.82, -4.9, 25.7], [-0.45, 1.32, 22.48], [-7.91, -3.94, 20.75], [-5.83, -4.92, 19.0], [-6.64, 4.21, 29.25], [-3.95, -3.59, 27.47], [-4.78, 5.53, 25.7], [-6.63, 4.2, 22.49], [-3.95, -3.58, 20.75], [-4.84, 5.51, 18.87], [-4.98, 7.81, 29.25], [-2.29, 0.0, 27.47], [-3.12, 9.13, 25.7], [-4.95, 7.81, 22.44], [-2.31, 0.01, 20.68], [-3.11, 9.17, 18.9], [-8.3, 0.61, 29.25], [-8.52, 2.88, 27.47], [-6.44, 1.93, 25.7], [-8.32, 0.56, 22.44], [-8.53, 2.88, 20.77], [-6.49, 1.95, 18.9], [-4.36, 0.97, 29.25], [-4.57, 3.24, 27.47], [-2.49, 2.29, 25.7], [-4.38, 0.97, 22.43], [-4.58, 3.24, 20.67], [-2.47, 2.29, 18.88], [-2.7, 4.57, 29.25], [-2.91, 6.84, 27.47], [-8.1, -1.66, 25.7], [-2.74, 4.59, 22.44], [-2.92, 6.83, 20.64], [-8.08, -1.71, 18.86]], "relaxed_positions_A": [[-5.81, -3.36, 6.59], [-5.81, -5.04, 9.02], [-4.36, -4.2, 11.39], [-5.81, -3.36, 13.79], [-5.79, -5.0, 16.19], [-7.27, -0.84, 6.59], [-7.27, -2.52, 9.02], [-5.81, -1.68, 11.39], [-7.25, -0.84, 13.71], [-7.26, -2.47, 16.15], [-8.72, 1.68, 6.59], [-8.72, -0.0, 9.02], [-7.27, 0.84, 11.39], [-8.7, 1.72, 13.75], [-8.69, 0.01, 16.05], [-4.36, -0.84, 6.59], [-4.36, -2.52, 9.02], [-2.91, -1.68, 11.39], [-4.35, -0.83, 13.71], [-4.34, -2.46, 16.15], [-5.81, 1.68, 6.59], [-5.81, -0.0, 9.02], [-4.36, 0.84, 11.39], [-5.8, 1.7, 13.71], [-5.79, 0.03, 16.05], [-7.27, 4.19, 6.59], [-7.27, 2.51, 9.02], [-5.81, 3.36, 11.39], [-7.26, 4.21, 13.8], [-7.22, 2.53, 16.17], [-2.91, 1.68, 6.59], [-2.91, -0.0, 9.02], [-1.45, 0.84, 11.39], [-2.88, 1.69, 13.72], [-2.89, 0.01, 16.07], [-4.36, 4.19, 6.59], [-4.36, 2.51, 9.02], [-2.91, 3.36, 11.39], [-4.36, 4.21, 13.71], [-4.33, 2.54, 16.06], [-5.81, 6.71, 6.59], [-5.81, 5.03, 9.02], [-4.36, 5.88, 11.39], [-5.83, 6.73, 13.74], [-5.77, 5.08, 16.15], [-7.27, -5.88, 6.59], [-2.91, 10.07, 9.02], [-8.72, 3.36, 11.39], [-7.25, -5.87, 13.81], [-10.14, 2.51, 16.17], [-1.45, 4.19, 6.59], [-1.45, 2.51, 9.02], [-7.27, -4.2, 11.39], [-1.42, 4.18, 13.74], [-1.45, 2.53, 16.16], [-2.91, 6.71, 6.59], [-2.91, 5.03, 9.02], [-8.72, -1.68, 11.39], [-2.9, 6.73, 13.7], [-2.89, 5.06, 16.04], [-1.45, -0.84, 6.59], [-4.36, 7.55, 9.02], [-2.91, 8.39, 11.39], [-1.43, -0.81, 13.72], [-4.33, 7.57, 16.05], [-6.03, -2.61, 29.18], [-6.25, -0.35, 27.4], [-4.17, -1.29, 25.62], [-6.04, -2.62, 22.46], [-6.24, -0.37, 20.67], [-4.17, -1.35, 18.87], [-0.43, 1.34, 29.18], [-7.91, -3.94, 27.4], [-5.83, -4.89, 25.62], [-0.45, 1.31, 22.47], [-7.9, -3.96, 20.72], [-5.83, -4.93, 18.96], [-6.66, 4.22, 29.18], [-3.96, -3.58, 27.4], [-4.79, 5.54, 25.62], [-6.65, 4.19, 22.47], [-3.96, -3.6, 20.72], [-4.82, 5.5, 18.87], [-5.0, 7.82, 29.18], [-2.3, 0.01, 27.4], [-3.13, 9.14, 25.62], [-4.98, 7.8, 22.43], [-2.3, -0.0, 20.67], [-3.11, 9.15, 18.88], [-8.32, 0.63, 29.18], [-8.53, 2.89, 27.4], [-6.45, 1.94, 25.62], [-8.34, 0.56, 22.43], [-8.53, 2.87, 20.74], [-6.48, 1.93, 18.89], [-4.37, 0.98, 29.18], [-4.59, 3.25, 27.4], [-2.51, 2.3, 25.62], [-4.39, 0.96, 22.42], [-4.58, 3.22, 20.67], [-2.47, 2.28, 18.88], [-2.71, 4.58, 29.18], [-2.92, 6.85, 27.4], [-8.12, -1.65, 25.62], [-2.74, 4.58, 22.43], [-2.92, 6.83, 20.64], [-8.08, -1.71, 18.86]], "largest_force_eV_per_A": 0.02}, "notes_on_the_results": {"warnings": ["ZrTe₂ has few states at its Fermi level, which its faces, strain or doping can therefore move, and it's calculated without spin–orbit coupling."]}, "run_times": ["structure search with the learned potential PET-MAD and D3 (107 atoms): 86 s on 16 vCPUs (AMD EPYC).", "r²SCAN+rVV10 relaxation of a slab in our DFT code, 3 runs (42 to 107 atoms): 30 to 152 s each on 16 vCPUs (AMD EPYC, Intel Xeon).", "r²SCAN+rVV10 single point of a slab in our DFT code (107 atoms): 224 s on 60 vCPUs (AMD EPYC).", "r²SCAN+rVV10 single point of a slab in our DFT code, 2 runs (42 to 65 atoms): 93 to 304 s each on 16 vCPUs (AMD EPYC, Intel Xeon)."]}